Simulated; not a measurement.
{"formula": "Ba2Sr3Bi3", "space_group": "P6_3/mcm", "property": "magnetic ground state among collinear orders", "method": {"name": "r²SCAN+rVV10", "program": "dft", "known_error": "On metals with no moment on V to Ni or in an f shell in our tests, it told rightly whether a magnet has a net moment or is an antiferromagnet in 4 of 7, gave moments to 7 of 18 that have no magnetic order, and made weak magnets' moments several times too large. Its competing phases and elements may have used any of our builds. Put on one zero, their energies agreed within 0.13 meV per atom in nine of ten, but about one magnetic run in fifty ended in another state."}, "notes": ["The moments are spins alone, and a site's is that within a sphere whose radius is about 0.4 of its atom's shortest bond.", "The values with spin–orbit coupling rest on a further run, with no atom moved and the spins started along c. All the others leave it out."], "caution": "Some of these results are doubtful; see the notes after them.", "structure": {"cell": {"a": 9.885, "c": 7.716}, "sites": [["Ba", "4d", "1/3", "2/3", 0], ["Sr", "6g", 0.2523, 0, 0.25], ["Bi", "6g", 0.6147, 0, 0.25]], "relaxed_in": "r²SCAN+rVV10", "starting_structure": "a calculated one, made by putting other elements into a structure from the Materials Project or the Crystallography Open Database and relaxing it with the learned potential PET-OMat"}, "values": {"magnetic_order": "ferromagnetic", "kind_of_order_is_decided_in_this_method": false, "net_moment_μB_per_formula_unit": 0.89, "magnetisation_T": 0.032, "site_moments_μB": {"Sr": 0.05}, "spin_polarisation_at_fermi_level_percent": -4, "with_spin_orbit": {"net_spin_moment_μB_per_formula_unit": 0.84}, "without_it_on_the_same_k_points": {"net_spin_moment_μB_per_formula_unit": 0.85}, "list_of_orders": [{"order": "parallel spins", "energy_meV_per_magnetic_atom": 0}, {"order": "no moments", "energy_meV_per_magnetic_atom": 30}]}, "ground_state": {"method": "r²SCAN+rVV10", "program": "dft", "energy_above_hull_meV_per_atom": 17}, "notes_on_the_results": {"notes": ["By their coarse meshes of k-points, the list's energies can be several meV off.", "The polarisation is averaged over about 0.1 eV, and is negative since it favours the minority spin.", "The magnetic order is undecided, since a rougher run with opposed spins, which are slight within the atomic spheres, ended near or below parallel spins and wasn't followed up. The values are for the lowest of the other states. DFT often gives a metal weak moments that the real one lacks, so this one's may not be real.", "No state is clearly lower than this one, of those found from seven collinear starts. The list's distances and energies, per Sr, are from rougher runs with fewer k-points, on the structure relaxed from parallel spins. With the two compared states relaxed and with the full k-points, the best other state lies 28 meV per Sr higher. Most of the moment lies outside the spheres of the atoms that count as magnetic, so these energies aren't couplings between those atoms' spins. One rougher run, whose opposed spins are slight within the atomic spheres, ended 0.4 meV per Sr below parallel spins, and isn't counted among the other states. So parallel spins may lead by less or not at all."]}}